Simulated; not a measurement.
{"formula": "Ti4NbCo5", "space_group": "P4/mmm", "property": "magnetic ground state among collinear orders", "method": {"name": "r²SCAN", "program": "dft", "known_error": "On metals of V to Ni other than oxides and halides in our tests, it told rightly whether a magnet has a net moment or is an antiferromagnet in 82 of 96, made strong magnets' net moments 14% too large on average, and gave moments to 13 of 22 that have no magnetic order. Its competing phases and elements may have used any of our builds. Put on one zero, their energies agreed within 0.13 meV per atom in nine of ten, but about one magnetic run in fifty ended in another state."}, "notes": ["The moments are spins alone, and a site's is that within a sphere whose radius is about 0.4 of its atom's shortest bond.", "A label such as Ti1 counts that element's sites, in the structure's order.", "The polarisation is averaged over about 0.1 eV.", "Moments that are too large can reverse the polarisation's sign, as they do in iron.", "r²SCAN puts the magnetic metals Cr, Fe and Co too low in energy beside many of their compounds, so one that has been made can seem unstable, most of all where that element is among its competing phases.", "In our tests r²SCAN made most magnetic metals' net moments too large, a few by over half. A weak moment can be several times too large, and even a large one may not be real."], "caution": "Some of these results are doubtful; see the notes after them.", "structure": {"cell": {"a": 3.005, "c": 15.066}, "sites": [["Ti", "2g", 0, 0, 0.203], ["Ti", "2g", 0, 0, 0.401], ["Nb", "1a", 0, 0, 0], ["Co", "1d", 0.5, 0.5, 0.5], ["Co", "2h", 0.5, 0.5, 0.1074], ["Co", "2h", 0.5, 0.5, 0.3026]], "relaxed_in": "r²SCAN", "starting_structure": "a calculated one from the Alexandria database"}, "values": {"magnetic_order": "ferromagnetic", "kind_of_order_is_decided_in_this_method": true, "net_moment_μB_per_formula_unit": 5.53, "magnetisation_T": 0.47, "site_moments_μB": {"Ti1": -0.25, "Ti2": -0.31, "Nb": 0.29, "Co1": 1.42, "Co2": 1.57, "Co3": 1.4}, "spin_polarisation_at_fermi_level_percent": 63, "list_of_orders": [{"order": "parallel spins", "energy_meV_per_magnetic_atom": 0}, {"order": "spins opposed in all of the Co2–Co3 pairs at 2.94 Å, none of the Co1–Co3 pairs at 2.97 Å, none of the Co1–Co1 pairs at 3.01 Å and none of the Co2–Co2 pairs at 3.23 Å", "energy_meV_per_magnetic_atom": 16.1}, {"order": "spins opposed in none of the Co2–Co3 pairs at 2.94 Å, none of the Co1–Co3 pairs at 2.97 Å, none of the Co1–Co1 pairs at 3.01 Å and all of the Co2–Co2 pairs at 3.23 Å", "energy_meV_per_magnetic_atom": 22}]}, "ground_state": {"method": "r²SCAN", "program": "dft", "energy_above_hull_meV_per_atom": 3}, "notes_on_the_results": {"notes": ["By their coarse meshes of k-points, the list's energies can be several meV off.", "The opposed moments on Ti are too small to count in the order's name, and over 0.5 μB they would make it ferrimagnetic.", "This is the lowest state found from 28 collinear starts. The list's distances and energies, per Co, are from rougher runs with fewer k-points, on the structure relaxed from parallel spins. With the two compared states relaxed and with the full k-points, the best other state lies 13.2 meV per Co higher. The list leaves out further states, from +35 up."]}}